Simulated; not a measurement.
{"formula": "CoTe2", "space_group": "Pnnm", "property": "surface energy and work function", "of": {"face": "(1 1 0)", "termination": "Te, with Te at 1.10 Å and 2 Co at 1.70 Å beneath it as cut"}, "method": {"name": "r²SCAN on a slab", "program": "dft"}, "notes": ["The cut breaks 6.1 Co–Te (2.62 Å) and 6.1 Te–Te (2.90 Å) bonds per nm², for the two new faces together.", "The slab is bare and stoichiometric. A learned potential (PET-OMat) chose its cut and starting positions, from which r²SCAN relaxed it.", "The values leave out spin–orbit coupling.", "The remaining notes are on the crystal's structure and ground state.", "r²SCAN can give a metal moments that are too large, or that the real one lacks, and can choose the wrong order."], "caution": "Some of these results are doubtful; see the notes after them.", "structure": {"cell": {"a": 5.328, "b": 6.398, "c": 3.938}, "sites": [["Co", "2a", 0, 0, 0], ["Te", "4g", 0.2197, 0.3657, 0]], "relaxed_in": "r²SCAN", "starting_structure": "a measured one from the Crystallography Open Database", "slab": {"atoms": 18, "thickness_A": 12.3, "surface_cell": {"a": 3.94, "b": 8.33, "gamma": 90.0}}}, "values": {"surface_energy_J_per_m2": null, "work_function_eV": null}, "ground_state": {"method": "r²SCAN", "program": "dft", "energy_above_hull_meV_per_atom": 0, "magnetic_order": "ferromagnetic"}, "notes_on_the_results": {"notes": ["The slab, or the cell that it's set against, may not have kept the crystal's state of spins and orbitals. So its figures are unreliable, and none is given as a value."], "on_the_method": {"known_error": "None applies, since it gives no value."}}, "run_times": {"this_property": ["The learned potential PET-OMat, first guess at the structure, which DFT may not use (6 atoms): 9 s on 4 vCPUs (Intel Xeon).", "The learned potential PET-OMat, screening and relaxations of candidate slabs, 4 runs (at most 96 atoms): from 24 s (1 face) to 3.5 min (14 faces) on 16 vCPUs, summing to 4.9 min.", "r²SCAN relaxation in a fixed cell, 4 runs (spin-polarised, cell with vacuum, 6 steps): from 57 s (12 atoms, 70 k-points) to 2.9 min (12 atoms, 60 k-points) on 16 vCPUs (AMD EPYC), summing to 7.4 min.", "r²SCAN single point, 6 runs (spin-polarised): from 23 s (6 atoms, 1,638 k-points) to 88 s (12 atoms, 126 k-points, cell with vacuum) on 16 vCPUs (AMD EPYC), summing to 5.1 min.", "Together these used 4.6 vCPU-hours.", "These runs were for 3 cuts of its faces together."]}}